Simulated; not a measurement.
{"formula": "MgSc2O4", "space_group": "Fd-3m", "property": "electric field gradients and quadrupole couplings", "method": {"name": "r²SCAN", "program": "dft", "known_error": "In our tests on 74 crystals, 83 quadrupole couplings of various elements lay typically 10% from the measured ones, and within 25% four times in five, though small ones can be far off."}, "notes": ["The gradients are for atoms at rest. Vzz is the tensor's principal value of largest size. A coupling is the size of eQVzz/h, for the isotope's tabulated quadrupole moment Q (Stone, IAEA, INDC(NDS)-0833, 2021).", "The remaining notes are on the crystal's structure and ground state.", "The gap in r²SCAN is typically 20 to 30% too narrow, by our tests."], "values": {"sites": {"Mg": {"Vzz_1e21_V_per_m2": 0.0}, "Sc": {"Vzz_1e21_V_per_m2": -1.07, "asymmetry": 0.0, "Vzz_axis": "along ⟨111⟩", "isotope": "45Sc", "quadrupole_coupling_size_MHz": 5.68, "highest_NQR_line_MHz": 1.22}, "O": {"Vzz_1e21_V_per_m2": 1.39, "asymmetry": 0.0, "isotope": "17O", "quadrupole_coupling_size_MHz": 0.863, "highest_NQR_line_MHz": 0.259}}}, "structure": {"origin_choice": 2, "cell": {"a": 8.746}, "sites": [["Mg", "8a", 0.125, 0.125, 0.125], ["Sc", "16d", 0.5, 0.5, 0.5], ["O", "32e", 0.2588, 0.2588, 0.2588]], "relaxed_in": "r²SCAN", "starting_structure": "a calculated one from the Alexandria database"}, "ground_state": {"method": "r²SCAN", "program": "dft", "energy_above_hull_meV_per_atom": 45, "magnetic_order": "none"}, "notes_on_the_results": {"notes": ["Among the atoms of Sc, Vzz lies along 4 different directions."]}, "run_times": {"this_property": ["r²SCAN single point with electric field gradients (14 atoms, 6×6×6 k-mesh): 5 s on 4 vCPUs (AMD EPYC)."]}}